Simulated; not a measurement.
{"formula": "Co3Mn3Sb2O16", "space_group": "P1", "property": "magnetic ground state among collinear orders", "method": {"name": "r²SCAN+U (U = 2.3 eV on Co and 1.7 eV on Mn)", "program": "dft", "known_error": "On oxides and halides with a U in our tests, it told rightly whether a magnet has a net moment or is an antiferromagnet in 158 of 184, missed measured ordered moments by 0.3 μB on average, and gave an order to 10 of 11 that really have none. Its competing phases and elements may have used any of our builds. Put on one zero, their energies agreed within 0.13 meV per atom in nine of ten, but about one magnetic run in fifty ended in another state."}, "notes": ["The moments are spins alone, and a site's is that within a sphere whose radius is about 0.4 of its atom's shortest bond.", "A label such as Co1 counts that element's sites, in the structure's order.", "The values with spin–orbit coupling rest on a further run, with no atom moved and the spins started along c. All the others leave it out.", "In our tests on oxides, the gap in r²SCAN with a U missed measured ones by 0.5 eV on average, and was about as often too wide as too narrow."], "caution": "Some of these results are doubtful; see the notes after them.", "values": {"magnetic_order": "antiferromagnetic", "kind_of_order_is_decided_in_this_method": true, "net_moment_μB_per_formula_unit": 0.0, "site_moments_μB": {"Co1": [1.02, -1.02], "Mn1": [2.62, -2.62], "Mn2": [2.63, -2.63], "Mn3": [2.63, -2.63], "O2": [0.03, -0.03], "O3": [0.1, -0.1], "O4": [0.04, -0.04], "O5": [0.04, -0.04], "O11": [0.08, -0.08], "O13": [0.04, -0.04], "O14": [0.05, -0.05]}, "with_spin_orbit": {"sizes_of_spin_moments_μB": {"Co": {"from": 0.02, "to": 1.02}, "Mn": 2.62}}, "without_it_on_the_same_k_points": {"sizes_of_spin_moments_μB": {"Co": {"from": 0.0, "to": 1.02}, "Mn": 2.62}}, "list_of_orders": [{"order": "the ground state's order (spins opposed in none of the Co1–Mn1 pairs at 2.81 Å, all at 2.85 Å, all of the Co1–Mn3 pairs at 4.81 Å and none of the Mn1–Mn2 pairs at 4.83 Å)", "energy_meV_per_magnetic_atom": -2.3}, {"order": "spins opposed in none of the Co1–Mn1 pairs at 2.81 Å, all at 2.85 Å, all of the Co1–Mn3 pairs at 4.81 Å and half of the Mn1–Mn2 pairs at 4.83 Å", "energy_meV_per_magnetic_atom": -2.0}, {"order": "spins opposed in none of the Co1–Mn1 pairs at 2.81 Å, all at 2.85 Å, none of the Co1–Mn3 pairs at 4.81 Å and half of the Mn1–Mn2 pairs at 4.83 Å", "energy_meV_per_magnetic_atom": -1.9}, {"order": "parallel spins", "energy_meV_per_magnetic_atom": 0}, {"order": "spins opposed in all of the Co1–Mn1 pairs at 2.81 Å, none at 2.85 Å, none of the Co1–Mn3 pairs at 4.81 Å and none of the Mn1–Mn2 pairs at 4.83 Å", "energy_meV_per_magnetic_atom": 2.4}]}, "structure": {"cell": {"a": 5.662, "b": 5.669, "c": 9.088, "alpha": 89.96, "beta": 89.72, "gamma": 60.03}, "sites": [["Co", "1a", 0, 0, 0], ["Co", "1a", -0.0006, 0.4942, 0.0007], ["Co", "1a", 0.1709, 0.6641, 0.5003], ["Mn", "1a", 0.496, 1, -0.0013], ["Mn", "1a", 0.6647, 0.6655, 0.4987], ["Mn", "1a", 0.6654, 0.1685, 0.4985], ["Sb", "1a", 0.157, 0.1718, 0.7234], ["Sb", "1a", 0.4906, 0.5062, 0.2206], ["O", "1a", 0.147, 0.6762, 0.1138], ["O", "1a", 0.1626, 0.1612, 0.103], ["O", "1a", 0.3139, 0.8628, 0.8781], ["O", "1a", 0.316, 0.3124, 0.8771], ["O", "1a", 0.3511, 0.3487, 0.3768], ["O", "1a", 0.3507, 0.8003, 0.3778], ["O", "1a", 0.502, 0.9978, 0.6118], ["O", "1a", 0.503, 0.4977, 0.6046], ["O", "1a", 0.6665, 0.6738, 0.1129], ["O", "1a", 0.6668, 0.1586, 0.1116], ["O", "1a", 0.7995, 0.35, 0.376], ["O", "1a", 0.8324, 0.8335, 0.3994], ["O", "1a", 0.8349, 0.8343, 0.9021], ["O", "1a", 0.862, 0.3124, 0.8812], ["O", "1a", 0.9893, 0.5126, 0.6142], ["O", "1a", 0.991, 0.9972, 0.6131]], "relaxed_in": "r²SCAN+U (U = 2.3 eV on Co and 1.7 eV on Mn)", "starting_structure": "a calculated one from the Materials Project"}, "ground_state": {"method": "r²SCAN+U", "program": "dft", "energy_above_hull_meV_per_atom": 85}, "notes_on_the_results": {"notes": ["By their coarse meshes of k-points, the list's energies can be several meV off.", "The crystal's structure is within 0.1 Å of space group Cm.", "Spins are parallel out to 2.82 Å, and opposed in all of the Co1–Mn1 pairs at 2.85 Å and in none of the Mn2–Mn3 pairs at 2.85 Å.", "This is the lowest state found from 44 collinear starts. The list's distances and energies, per magnetic atom, are from rougher runs with fewer k-points, on the structure relaxed from parallel spins. With the two compared states relaxed and with the full k-points, this state lies 2.6 meV per magnetic atom below parallel spins. The list leaves out further states, from −1.6 up. The atoms that count as magnetic here are 1/3 of the Co and all of the Mn.", "The electrons with a U may settle in several states, and this is the lowest that a search found in this cell. A run that starts from free atoms' orbitals, with high parallel spins, ends instead in another insulating state. That lies 118 meV per atom above the lowest state that a search of the orbitals finds, with both on a starting guess that a learned potential had relaxed and DFT hadn't."]}}